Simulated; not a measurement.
{"film": "amorphous InGaZnO₄", "defect": "one H in an oxygen vacancy", "method": "Plane-wave PAW DFT in VASP 6.6.1, with the potentials In_d, Ga_d_GW, Zn, O and H, at 450 eV, in a periodic amorphous cell of about 72 metal atoms, made self-consistent at the one k-point (¼, ¼, ¼). Each run begins with a rough one in PBEsol, which in a charged cell gives a BRMIX warning, as it starts from neutral atoms. Every run is a single point at a structure that r²SCAN relaxed in our DFT code, in a cell that a learned potential had quenched. A defect's structure is a minimum from a search about one site. It needn't be the lowest there, nor its charge the stable one. The cell has one defect for about 100 O, and a uniform background cancels any charge. Its O are matched to the perfect film's by the least movement, which also names any vacant site, and a distance from the defect is from the nearest of that site and its H. r²SCAN and LAK are meta-GGAs, and HSE06 is a screened hybrid. A hyperfine coupling, as ESR or ENDOR sees it, is between the cell's one unpaired electron and a nucleus, with the atoms at rest, scalar relativity and no spin–orbit coupling. It has an isotropic (Fermi contact) part and a dipolar one, and its principal values include both. The core's polarisation is included for O, and left out for the metals. The nuclear g-factors are 5.586 for ¹H, −0.758 for ¹⁷O, 1.231 for ¹¹⁵In, 1.344 for ⁶⁹Ga and 0.350 for ⁶⁷Zn, from PySCF's table. An atom's spin is that within its own sphere, so the atoms' spins add up to less than one, and H's small sphere holds only about 37% of a neutral H atom's. The spread is the share of the atoms over which the spin lies, by the participation ratio of their spins' sizes. The pattern's standard deviation is that in field of all the ESR lines together, resolved splittings included, from the couplings of all the cell's In, Ga and H, taken as those isotopes, over all directions, at a g of 2 and in a much greater field. It isn't one line's width, and where one nucleus gives most of it, ESR may see separate lines. In, Ga and Zn count as bonded to O within 2.65, 2.35 and 2.5 Å, and to H within 2.45, 2.2 and 2.25, and H to O within 1.3.", "film's_making": "The film is modelled by 8 cubic, periodic and stoichiometric cells of 168 atoms, with no surface and no hydrogen of their own. A learned potential cooled each from a melt, at 10 K/ps from 1,900 to 700 K, at no pressure. r²SCAN relaxed the cells to zero pressure, though a cube keeps a shear stress of about 1 GPa, and aged them: it put a vacancy (neutral, and +2) or a proton at each O, or a hydride beside each metal atom, relaxed, undid that and relaxed again, and kept any form that was over 0.04 eV lower with no O–O or metal–metal bond. A wider search can still find lower ones. A sputtered or ALD film isn't made so, and its structure may differ.", "known_errors": "Such a form is almost never the stable one, and many sites have none. Of about 2,100, 99% lay over the mean of the two neighbouring charges in HSE06, and a neutral H atom by 1.7 to 3.2 eV. In eight small radicals in r²SCAN, each element's largest principal values were on average within 3% of those of PySCF with all electrons. In another, whose spin lies in a p orbital of O, r²SCAN's isotropic part there was 50% too large, and HSE06's 4%. At a Zn with spin in its d shell, the core's term that is left out can exceed the isotropic coupling. In six defects' cells in r²SCAN, four k-points moved the largest isotropic coupling by at most 3%, though in three the gap closed, so a larger cell, which wasn't tried, might not hold the electron so. LAK's and HSE06's values are at r²SCAN's structure, and would differ at their own. No second code has repeated a film.", "lab_check": "Against the largest principal values at ten nuclei, of interstitial Zn in ZnSe, H in CaF₂, muonium in MgO and the radicals ZnH, GaO and InO, HSE06's median miss was 5%, with eight within 30%, which passes our bars of 15% and three quarters. r²SCAN's was 5%, and LAK's 6%. But the only Ga and In among them, in GaO and InO, were 46 and 68% too small in HSE06, 30 and 44% in r²SCAN, and 10 and 12% in LAK. We found no measured coupling of a vacancy, or in a film.", "series": "Hyperfine couplings: single H atoms in oxygen vacancies in amorphous InGaZnO₄", "cell": {"name": "cell 4, site 162, from a later search", "atoms_with_no_defect": "In24 Ga24 Zn24 O96", "side_Å": 12.96, "film's_density_g/cm³": 5.84}, "charge": "0", "hydrogen_is": "H on metal", "metals_about_the_vacant_site_in_the_perfect_film": "InGaZn", "atoms_within_4_Å_of_the_defect_or_described_below,_by_their_numbers_in_this_cell,_xyz_in_Å": "the vacant site: -1.29 -0.76 0.37; H 167: 0.00 0.00 0.00; Ga 27: -0.57 1.36 -0.92; Ga 26: -2.67 -0.94 -0.90; Zn 56: -1.30 -2.64 0.65; In 12: 1.54 -0.69 1.17; Ga 28: 0.80 -1.18 -1.87; O 95: 0.35 0.51 -2.37; O 159: -1.05 2.08 0.88; In 6: -1.47 0.67 2.47; O 78: 0.22 -2.19 1.84; O 112: -2.26 0.72 -1.48; O 101: 2.24 -1.09 -0.69; O 74: 0.68 0.72 2.48; O 128: -0.20 -2.64 -1.21; O 148: -3.23 -2.40 1.62; O 160: 1.77 2.51 0.00; Zn 57: 0.80 2.49 1.65; O 157: -3.55 0.64 2.13; O 79: -4.43 -0.87 -0.26; O 86: -2.93 -2.19 -2.25; O 119: -1.64 -1.02 3.76; Ga 41: -4.56 -0.90 1.69; O 114: -0.70 3.17 -1.39; O 98: -2.15 -4.36 0.05; Ga 46: -0.03 -2.16 3.65; In 4: -6.41 -0.08 -0.67; In 5: -3.72 2.09 -2.06", "about_this_form": ["In r²SCAN this form's highest filled level lies over the conduction edge or within 0.3 eV of it, so in a larger cell the band may take its electrons."], "electrons": "one more than O²⁻, OH⁻, H⁻ and H₂ need", "spin's_spread": {"r²SCAN": 0.038, "LAK": 0.036, "HSE06": 0.034}, "atom_with_the_most_spin_in_its_sphere": {"r²SCAN": "Ga 26", "LAK": "Ga 26", "HSE06": "Ga 26"}, "nuclei,_which_are_any_H_and_the_atoms_with_the_most_spin_or_contact_density": [{"nucleus": "¹H of atom 167", "neighbours_(and_how_many_O_each_metal_has)": "Ga at 1.73 Å (4 O), In at 2.05 Å (4 O); nearest O at 2.45 and 2.50 Å", "spin_in_s,_p_and_d": {"r²SCAN": "0.012 0.000 0.000", "LAK": "0.011 0.000 0.000", "HSE06": "0.010 0.001 0.000"}, "isotropic_coupling_MHz": {"r²SCAN": 46.7, "LAK": 42.7, "HSE06": 39.0}, "principal_values_MHz": {"r²SCAN": [42.8, 44.5, 52.7], "LAK": [38.7, 40.6, 48.8], "HSE06": [34.7, 36.3, 45.9]}}, {"nucleus": "⁶⁹Ga of atom 26", "neighbours": "O at 1.81, 1.86 and 1.88 Å; nearest metal Zn at 2.68 Å", "from_the_defect_Å": 1.88, "in_the_perfect_film": "O at 1.81, 1.85, 1.86 and 1.87 Å; nearest metal Zn at 2.71 Å", "moved_from_there_Å": 0.21, "spin_in_s,_p_and_d": {"r²SCAN": "0.103 0.119 0.008", "LAK": "0.109 0.123 0.007", "HSE06": "0.108 0.124 0.010"}, "isotropic_coupling_MHz": {"r²SCAN": 1987, "LAK": 2102, "HSE06": 2062}, "principal_values_MHz": {"r²SCAN": [1910, 1912, 2139], "LAK": [2019, 2021, 2267], "HSE06": [1980, 1983, 2222]}}, {"nucleus": "⁶⁷Zn of atom 56", "neighbours": "O at 1.97, 2.01, 2.16 and 2.18 Å; nearest metal Ga at 2.68 Å", "from_the_defect_Å": 1.9, "in_the_perfect_film": "O at 1.97, 1.98, 2.05, 2.25 and 2.29 Å; nearest metal Ga at 2.92 Å", "moved_from_there_Å": 0.12, "spin_in_s,_p_and_d": {"r²SCAN": "0.027 0.033 0.016", "LAK": "0.027 0.035 0.015", "HSE06": "0.031 0.035 0.015"}, "isotropic_coupling_MHz": {"r²SCAN": 123, "LAK": 117, "HSE06": 131}, "principal_values_MHz": {"r²SCAN": [114, 116, 139], "LAK": [107, 109, 134], "HSE06": [122, 124, 148]}}, {"nucleus": "¹⁷O of atom 86", "neighbours_(and_how_many_O_each_metal_has)": "Ga at 1.86 Å (3 O), Zn at 1.93 Å (4 O), In at 2.07 Å (6 O)", "from_the_defect_Å": 3.41, "in_the_perfect_film": "Ga at 1.85 Å (4 O), Zn at 1.93 Å (4 O), In at 2.07 Å (6 O)", "moved_from_there_Å": 0.2, "spin_in_s,_p_and_d": {"r²SCAN": "0.003 0.063 0.000", "LAK": "0.004 0.064 0.000", "HSE06": "0.004 0.063 0.000"}, "isotropic_coupling_MHz": {"r²SCAN": -29.6, "LAK": -32.6, "HSE06": -27.8}, "principal_values_MHz": {"r²SCAN": [-16.6, -17.0, -55.4], "LAK": [-20.3, -20.7, -56.9], "HSE06": [-14.6, -15.2, -53.6]}}, {"nucleus": "¹⁷O of atom 148", "neighbours_(and_how_many_O_each_metal_has)": "Ga at 2.01 Å (5 O), Ga at 2.02 Å (6 O), In at 2.15 Å (6 O), Zn at 2.18 Å (4 O)", "from_the_defect_Å": 2.83, "in_the_perfect_film": "Ga at 1.96 Å (6 O), Ga at 2.00 Å (5 O), In at 2.13 Å (6 O), Zn at 2.29 Å (5 O)", "moved_from_there_Å": 0.08, "spin_in_s,_p_and_d": {"r²SCAN": "0.007 0.052 0.000", "LAK": "0.007 0.054 0.000", "HSE06": "0.007 0.050 0.000"}, "isotropic_coupling_MHz": {"r²SCAN": -61.4, "LAK": -63.1, "HSE06": -61.2}, "principal_values_MHz": {"r²SCAN": [-51.3, -51.3, -81.6], "LAK": [-53.1, -53.2, -83.0], "HSE06": [-51.1, -51.3, -81.3]}}, {"nucleus": "¹¹⁵In of atom 5", "neighbours": "O at 2.08, 2.11, 2.12, 2.18 and 2.21 Å; nearest metal Ga at 3.05 Å", "from_the_defect_Å": 4.46, "in_the_perfect_film": "O at 2.06, 2.10, 2.11, 2.19 and 2.21 Å; nearest metal Ga at 3.01 Å", "moved_from_there_Å": 0.19, "spin_in_s,_p_and_d": {"r²SCAN": "0.004 0.002 0.001", "LAK": "0.003 0.002 0.001", "HSE06": "0.003 0.002 0.001"}, "isotropic_coupling_MHz": {"r²SCAN": 111, "LAK": 92, "HSE06": 92}, "principal_values_MHz": {"r²SCAN": [108, 108, 116], "LAK": [89, 89, 98], "HSE06": [89, 89, 98]}}, {"nucleus": "¹¹⁵In of atom 4", "neighbours": "O at 2.05, 2.11, 2.15, 2.17, 2.31 and 2.59 Å; nearest metal Zn at 3.06 Å", "from_the_defect_Å": 5.27, "in_the_perfect_film": "O at 2.05, 2.11, 2.14, 2.17 and 2.30 Å; nearest metal Zn at 3.07 Å", "moved_from_there_Å": 0.05, "spin_in_s,_p_and_d": {"r²SCAN": "0.004 0.002 0.000", "LAK": "0.004 0.002 0.000", "HSE06": "0.004 0.002 0.001"}, "isotropic_coupling_MHz": {"r²SCAN": 135, "LAK": 110, "HSE06": 113}, "principal_values_MHz": {"r²SCAN": [132, 132, 140], "LAK": [107, 107, 115], "HSE06": [110, 110, 118]}}], "ESR_pattern's_standard_deviation_mT": {"whole": {"r²SCAN": 82.6, "LAK": 86.0, "HSE06": 84.4}, "without_the_nucleus_that_adds_most": {"r²SCAN": 22.4, "LAK": 17.9, "HSE06": 18.1}}, "run_times": ["r²SCAN single point with spin, and hyperfine couplings, in VASP (168 atoms): 1,950 s on 16 vCPUs (Intel Xeon).", "LAK single point with spin, and hyperfine couplings, in VASP (168 atoms): 2,366 s on 16 vCPUs (AMD EPYC).", "HSE06 single point with spin, and hyperfine couplings, in VASP (168 atoms): 3,463 s on 32 vCPUs (Intel Xeon)."]}